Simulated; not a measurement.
{"formula": "Bi6RuO12", "space_group": "P-1", "property": "lattice thermal conductivity", "of": {"temperature_K": 600}, "method": {"name": "the phonons' Boltzmann equation with three-phonon, four-phonon and isotope scattering but none by electrons or spins, and wave-like tunnelling between branches, on forces from r²SCAN", "program": "The DFT code, phono3py 4.13 and FourPhonon 1.3, with our own scripts for the force constants", "known_error": "Our test against measurement left out runs that failed such a check."}, "notes": ["The crystal is taken as perfectly ordered, and any mixing of its elements on one kind of site, as in a solid solution, would usually lower the conductivity, and greatly if their masses differ widely.", "The forces are those of the antiferromagnetic state that was calculated, at 0 K. Heat that the spins carry is left out, and so is their scattering of phonons. That scattering would lower the lattice's part, above all where the spins are disordered. In r²SCAN the crystal has no gap, or one of under 0.1 eV. Heat that electrons carry, which is most of a good metal's, is left out, and so is their scattering of phonons. In our test, InAs, InSb and black phosphorus, whose calculated gaps are under 0.1 eV, came within 13% of their measured conductivities. Cu, TiC and θ-TaN came within 15% of the lattice's part in published calculations that have that scattering, but W was 4 times as high. Al was about 2 to 3.5 times as high as published even without it. TiN, HfN, TaC and NbC, which were checked for their high values, were 4 to 9 times as high as published lattice parts.", "An element's sites are numbered in the order in which the structure lists them.", "The supercells' electrons are smeared by 0.2 eV, which weakens any anomaly that comes from the Fermi surface.", "Wavevectors q are in the reciprocal axes of the conventional cell.", "The vibrations are calculated without spin–orbit coupling, which can shift them with such heavy atoms.", "The remaining notes are on the crystal's structure and ground state.", "Without a U, r²SCAN can turn an insulating oxide or halide with moments into a metal.", "The magnetic orders were compared without spin–orbit coupling, which is strong on Ru, and can change which is lowest.", "r²SCAN can give a metal moments that are too large, or that the real one lacks, and can choose the wrong order."], "caution": "Some of these results are doubtful; see the notes after them.", "values": {"conductivity_W_per_m_K": null}, "structure": {"cell": {"a": 6.677, "b": 6.685, "c": 6.745, "alpha": 98.67, "beta": 101.7, "gamma": 100.15}, "sites": [["Bi", "2i", 0.1476, 0.5865, 0.2908], ["Bi", "2i", 0.2913, 0.1429, 0.5837], ["Bi", "2i", 0.4176, 0.7075, 0.8531], ["Ru", "1a", 0, 0, 0], ["O", "2i", 0.0144, 0.7153, 0.9351], ["O", "2i", 0.0716, 0.9769, 0.2895], ["O", "2i", 0.1747, 0.4158, 0.5426], ["O", "2i", 0.2948, 0.0684, 0.9898], ["O", "2i", 0.4256, 0.5514, 0.1772], ["O", "2i", 0.4412, 0.8003, 0.5583]], "relaxed_in": "r²SCAN", "starting_structure": "a calculated one from the Alexandria database"}, "ground_state": {"method": "r²SCAN", "program": "dft", "energy_above_hull_meV_per_atom": 25, "magnetic_order": "antiferromagnetic"}, "notes_on_the_results": {"notes": ["The conductivity isn't settled, since the fitted force constants miss the cubic forces by 25.1%, where the limit is 25%. That is a failure of the fit, which in a magnet or a metal can come of the electrons changing their state as the atoms move.", "Its phonons' widths are on average 11.5% of their frequencies, where we trust this perturbation theory only up to 8%. The solution itself came to 1.00 W/(m K), as a mean over directions. That and the figures below may be far off, and count as no values. In our tests, crystals that were too anharmonic mostly came out at 0.4 to 0.9 times their measured conductivities, but CuI at 4 times. The force constants were fitted to the forces in 70 randomly displaced supercells, without the long-range forces of Born charges, which need a gap.", "By direction, the solution came to 0.92 W/(m K) along a, 0.97 along b and 1.01 along c, and its principal values are 0.87, 0.95 and 1.17. The lowest lies 35° from a.", "The heat capacity is 2.65 MJ/(m³ K). In displacements as large as classical thermal motion's, the cubic forces are 24% of the harmonic ones. The strongest bonds set that figure, which says little of a loosely held atom. Over all the modes, most of which carry little heat, the phonons' widths are on average 11.5% of their frequencies. Four-phonon collisions make 23% of the scattering of those that carry the heat.", "Half of the heat is carried by phonons below 36 cm⁻¹, and nine tenths below 230, in a spectrum that reaches 643 and whose widest gap runs from 393 to 432. Half is carried by free paths of over 4.7 nm, in modes that hold 0.92% of the heat capacity. Half is carried by phonons that are faster than 1.9 km/s, and half by those that live longer than 2.3 ps. These medians follow whichever modes still carry the heat, so more scattering can raise them.", "By frequency, in steps of 50 cm⁻¹ from zero, the shares of the heat are 67, 15, 4, 2, 3, 2, 1 and 1%, with 4% above 400. By branch, counted from the lowest at each wavevector, the first 6 carry 26, 28, 17, 3, 1 and 1%, and the other 51 together 24%.", "These are the 8 modes with the largest shares of the heat on this mesh of 343 wavevectors, each with its number of equivalent wavevectors, its frequency, speed and lifetime, and their joint share: branch 3 at q = (1/7, 0, 0), ×2, 28 cm⁻¹, 3.7 km/s, 5.1 ps, 2.4%; branch 2 at q = (1/7, 0, −1/7), ×2, 19 cm⁻¹, 2.2 km/s, 14 ps, 2.3%; branch 3 at q = (0, 0, 1/7), ×2, 29 cm⁻¹, 3.8 km/s, 4.8 ps, 2.2%; branch 2 at q = (0, 0, 1/7), ×2, 16 cm⁻¹, 2.4 km/s, 9.8 ps, 1.9%; branch 2 at q = (0, 1/7, −1/7), ×2, 19 cm⁻¹, 2.3 km/s, 10 ps, 1.8%; branch 3 at q = (0, 1/7, 0), ×2, 28 cm⁻¹, 3.7 km/s, 3.7 ps, 1.7%; branch 2 at q = (0, 1/7, 0), ×2, 18 cm⁻¹, 2.4 km/s, 8.3 ps, 1.6%; branch 2 at q = (1/7, 0, 0), ×2, 17 cm⁻¹, 2.2 km/s, 8.9 ps, 1.5%. The modes nearest Γ also stand for the longer waves that the mesh misses, so their shares, and those of the lowest frequencies, depend on the mesh. The four-phonon rates are sampled at random, so the lifetime and share of a mode that is scattered mostly that way can be far off.", "It would be 14% higher without four-phonon scattering, the same with one isotope of each element, and the same by relaxation times, which treat every collision as resisting the flow. Tunnelling between modes gives 54% of it, or 0.54 W/(m K), which is left out of the shares of the heat above. Our own correction for the longest sound waves, which phono3py's mesh samples poorly, gives 6% of the conductivity. In grains of 100 nm, whose walls scatter every phonon, it is 0.96 W/(m K), or 96% as much. Of the heat in those grains, tunnelling aside, half is carried below 39 cm⁻¹ and nine tenths below 240, and the lowest three branches carry 69%. With the bulk crystal's tunnelling, the conductivity within such a grain is 0.89 W/(m K) along a, 0.93 along b and 0.97 along c. Tunnelling isn't calculated again for the mean values without four-phonon scattering, with one isotope of each element and in grains, but is held at 0.54 W/(m K).", "By the fitted force constants, the lowest optical mode at Γ is 67 cm⁻¹, with 95% of its kinetic energy on Bi (58% on Bi3 and 28% on Bi2); and the lowest mode of the waves that double the cell, at q = (1/2, 1/2, 0), is 37 cm⁻¹, with 80% of its kinetic energy on Bi (45% on Bi2 and 22% on Bi3) and 12% on O. Under 40 cm⁻¹ the fit can be off by tens of cm⁻¹, and can hide a weak instability.", "At 600 K its phonons are strongly damped. Heat then also shifts their frequencies, which is left out, and can change the value by a third or more.", "A separate calculation of its harmonic spectrum, by frozen waves, found no imaginary mode at its own wavevectors.", "The remaining notes are on the crystal's structure and ground state.", "The crystal's relaxation began in space group R-3 with 19 atoms in the primitive cell, and didn't keep that symmetry.", "Against the structure on which the magnetic orders were first compared, the lowest one's relaxation strains the crystal by up to 2.0% and shifts atoms by up to 0.12 Å."]}, "run_times": {"this_property": ["Drawing of randomly displaced supercells: 5 s on 4 vCPUs (AMD EPYC).", "r²SCAN single point, 57 runs (spin-polarised): from 2.2 min (114 atoms, 12 k-points) to 8.5 min (190 atoms, 12 k-points) on 16 vCPUs (AMD EPYC), summing to 4.3 h.", "r²SCAN single point, 17 runs (spin-polarised): from 3.6 min (190 atoms, 12 k-points) to 26 min (190 atoms, 30 k-points) on 32 vCPUs, summing to 2.0 h.", "phono3py and FourPhonon, phonon Boltzmann transport with three-phonon scattering and randomly sampled four-phonon processes, after a fit of force constants to given forces (19 atoms, 343 three-phonon q-points): 15 min on 16 vCPUs (AMD EPYC).", "Together these used 136 vCPU-hours."]}}